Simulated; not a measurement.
{"formula": "Ta5Te2", "space_group": "I4/mmm", "property": "surface energy and work function", "of": {"face": "(0 0 1)", "termination": "Te, with Ta at 1.55 Å beneath it as cut"}, "method": {"name": "r²SCAN+rVV10 on a slab", "program": "dft", "known_error": "In our r²SCAN tests, work functions were 0.2 eV too low on average and up to 0.7 (37 faces of 16 crystals), and five elements' mean surface energies within 21% of measurement; compounds' are untested."}, "notes": ["The surface stress is rough: in our test on one face of a metal, it went from 0.8 to 1.9 N/m with the mesh and the thickness.", "Layers, chains or molecules can stay where the learned potential left them, with forces under the limit, so the outer atoms' moves are unsure.", "The cut breaks no bond between nearest neighbours.", "The slab is bare and stoichiometric. A learned potential (PET-OMat) chose its cut and starting positions, from which r²SCAN+rVV10 relaxed it. A reconstruction may have been missed, and no other thickness was tried.", "The values leave out spin–orbit coupling."], "structure": {"cell": {"a": 3.435, "c": 25.083}, "sites": [["Ta", "2a", 0, 0, 0], ["Ta", "4e", 0, 0, 0.1227], ["Ta", "4e", 0, 0, 0.4377], ["Te", "4e", 0, 0, 0.3154]], "relaxed_in": "r²SCAN+rVV10", "starting_structure": "a guess, made by putting other elements into another crystal's structure, and relaxing or resizing it with learned potentials", "slab": {"atoms": 7, "thickness_A": 12.5, "surface_cell": {"a": 3.44, "b": 3.44, "gamma": 90.0}}}, "values": {"surface_energy_J_per_m2": 0.27, "cleavage_energy_meV_per_A2": 33.1, "work_function_eV": 3.84, "tensile_surface_stress_averaged_over_directions_N_per_m": -0.2, "outer_atoms_move_out_from_slab_middle_A": {"Te": 0.0}}, "ground_state": {"method": "r²SCAN+rVV10", "program": "dft", "energy_above_hull_meV_per_atom": 0, "magnetic_order": "none"}, "run_times": {"this_property": ["The learned potential PET-OMat, first guess at the structure, which DFT may not use (7 atoms): 7 s on 4 vCPUs (AMD EPYC).", "The learned potential PET-OMat, screening and relaxations of candidate slabs (at most 112 atoms, 14 faces): 3.7 min on 16 vCPUs (AMD EPYC).", "r²SCAN+rVV10 relaxation in a fixed cell (7 atoms, 121 k-points, cell with vacuum, 4 steps): 7 s on 16 vCPUs (AMD EPYC).", "r²SCAN+rVV10 single point (7 atoms, 256 k-points, cell with vacuum): 15 s on 4 vCPUs (AMD EPYC).", "r²SCAN+rVV10 single point (7 atoms, 1,536 k-points): 17 s on 16 vCPUs (AMD EPYC).", "Together these used 67 vCPU-minutes."]}}